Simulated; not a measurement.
{"formula": "Tb5DyN6", "space_group": "C2/m", "property": "Bader charges", "method": {"name": "r²SCAN, with Bader's analysis of the density", "program": "our DFT code", "known_error": "In our tests on ten compounds of lanthanides with 4f in the core, our DFT code's charge on the lanthanide was 0.03 to 0.08 e higher than VASP's, and no other element's differed by more."}, "notes": ["A Bader charge is not an oxidation state: in a salt it's usually smaller, and in an alloy it also counts how the atoms share the space.", "Our own script averages the atoms' charges, and gives any maximum of the density on a bond between two like atoms of a non-metal or metalloid to those atoms.", "The remaining notes are on the crystal's structure and ground state.", "Tb and Dy are calculated as trivalent, with their 4f electrons held in the core, so those moments and levels are left out. Their PAW files are pslibrary's, regenerated with an added f projector that was set by agreement with VASP."], "caution": "The crystal's structure or ground state is in some doubt; see the notes after the results.", "structure": {"cell": {"a": 6.025, "b": 10.436, "c": 6.025, "beta": 109.47}, "sites": [["Tb", "2a", 0, 0, 0], ["Tb", "4g", 0, 0.3335, 0], ["Tb", "4h", 0, 0.1667, 0.5], ["Dy", "2d", 0, 0.5, 0.5], ["N", "4i", 0.2509, 0, 0.7494], ["N", "8j", 0.2493, 0.3339, 0.7495]], "relaxed_in": "r²SCAN", "starting_structure": "a calculated one from the Alexandria database"}, "values": {"mean_charges_e": {"Tb": 1.88, "Dy": 1.89, "N": -1.88}, "mean_basin_volumes_Å3": {"Tb": 14.5, "Dy": 14.1, "N": 15.4}}, "ground_state": {"method": "r²SCAN", "program": "our DFT code", "energy_above_hull_meV_per_atom": 1, "magnetic_order_without_4f_moments": "none"}, "notes_on_the_results": {"notes": ["The remaining notes are on the crystal's structure and ground state.", "In r²SCAN, a gap as narrow as this crystal's is often half the real one, or less."]}, "run_times": {"this_property": ["Our DFT code, r²SCAN single point with Bader charges (12 atoms, 6×6×6 k-mesh): 30 s on 4 vCPUs (Intel Xeon)."]}}